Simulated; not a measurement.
{"formula": "Al(OH)2I·2H2O", "space_group": "C2/c", "property": "effective masses", "method": {"name": "r²SCAN+rVV10 without spin–orbit coupling or phonons, as the bare bands' conductivity masses, averaged over each edge's carriers at 300 K", "program": "The DFT code and BoltzTraP2 26.3.1", "known_error": "We have no test on bands as narrow as its holes', whose masses depend strongly on the functional, and whose real carriers often hop as small polarons, while in our tests the electrons' masses of 12 semiconductors were 8% off HSE06's."}, "notes": ["A carrier's mass is the harmonic mean over directions.", "The distance to the next band is the least at one k-point, among the states within 0.1 eV of the edge.", "Spin–orbit coupling on its heavy atoms can change the masses markedly.", "Coordinates of k are in the reciprocal axes of the conventional cell.", "The remaining notes are on the crystal's structure and ground state.", "The gap in r²SCAN+rVV10 is typically 20 to 30% too narrow, by our tests.", "With spin–orbit coupling a gap in r²SCAN+rVV10 is usually too narrow, so it needn't be nearer the real one than the gap without."], "structure": {"cell": {"a": 9.546, "b": 13.448, "c": 5.171, "beta": 121.73}, "sites": [["Al", "4e", 0, 0.0489, 0.25], ["O", "8f", 0.122, 0.0396, 0.6691], ["O", "8f", 0.1388, 0.1605, 0.2744], ["H", "8f", 0.0899, 0.2127, 0.1188], ["H", "8f", 0.2239, 0.0721, 0.8126], ["H", "8f", 0.2455, 0.1457, 0.2998], ["I", "4e", 0, 0.6468, 0.25]], "relaxed_in": "r²SCAN+rVV10", "starting_structure": "a measured one from the Crystallography Open Database"}, "values": {"electron_mass_mₑ": 0.4, "electron_masses_by_direction_mₑ": {"at 16° from a": 0.37, "at 16° from the normal to the ab plane": 0.4, "along b": 0.42}, "electron_density_of_states_mass_mₑ": 0.39, "effective_density_of_conduction_states_at_300_K_per_cm3": 6.1e+18, "conduction_bottom_at": "Γ", "distance_to_the_next_conduction_band_eV": 1.69, "hole_mass_mₑ": 10, "hole_masses_by_direction_mₑ": {"along b": 7.6, "along c": 8.9, "normal to the bc plane": 18}, "hole_density_of_states_mass_mₑ": 13, "effective_density_of_valence_states_at_300_K_per_cm3": 1.1e+21, "valence_top_at": "near k = (0.09, 0, −0.13)", "distance_to_the_next_valence_band_eV": 0.0}, "ground_state": {"method": "r²SCAN+rVV10", "program": "dft", "energy_above_hull_meV_per_atom": 0, "magnetic_order": "none"}, "notes_on_the_results": {"notes": ["The valence band comes within 0.02 eV of its top at Γ too."]}, "run_times": {"this_property": ["r²SCAN+rVV10 single point with band energies, 6 runs (24 atoms, 45 k-points): from 8 s (bands at 51 k-points) to 14 s (bands at 320 k-points) on 16 vCPUs (AMD EPYC), summing to 71 s.", "r²SCAN+rVV10 single point with band energies (24 atoms, 45 k-points, bands at 1 k-point): 10 s on 4 vCPUs (AMD EPYC).", "BoltzTraP2, band interpolation and Boltzmann transport (24 atoms, 6 bands, 633 irreducible k-points): 36 s on 4 vCPUs (AMD EPYC).", "Together these used 22 vCPU-minutes."]}}